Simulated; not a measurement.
{"formula": "Sr5Al5Si", "space_group": "P-6m2", "property": "electric field gradients and quadrupole couplings", "method": {"name": "r²SCAN", "program": "dft", "known_error": "In our tests on 74 crystals, 83 quadrupole couplings of various elements lay typically 10% from the measured ones, and within 25% four times in five, though small ones can be far off."}, "notes": ["The gradients are for atoms at rest. Vzz is the tensor's principal value of largest size. A coupling is the size of eQVzz/h, for the isotope's tabulated quadrupole moment Q (Stone, IAEA, INDC(NDS)-0833, 2021). A site's number counts its element's sites in the structure's order."], "caution": "Some of these results are doubtful; see the notes after them.", "structure": {"cell": {"a": 5.753, "c": 10.718}, "sites": [["Sr", "1a", 0, 0, 0], ["Sr", "2h", "1/3", "2/3", 0.3197], ["Sr", "2i", "2/3", "1/3", 0.1906], ["Al", "2g", 0, 0, 0.3073], ["Al", "3k", 0.8277, 0.1723, 0.5], ["Si", "1c", "1/3", "2/3", 0]], "relaxed_in": "r²SCAN", "starting_structure": "a calculated one from the Alexandria database"}, "values": {"sites": {"Sr1": {"Vzz_1e21_V_per_m2": -3.69, "asymmetry": 0.0, "isotope": "87Sr", "quadrupole_coupling_size_MHz": 27.2, "highest_NQR_line_MHz": 4.54}, "Sr2": {"Vzz_1e21_V_per_m2": -0.94, "asymmetry": 0.0, "isotope": "87Sr", "quadrupole_coupling_size_MHz": 6.96, "highest_NQR_line_MHz": 1.16}, "Sr3": {"Vzz_1e21_V_per_m2": -0.41, "asymmetry": 0.0, "isotope": "87Sr", "quadrupole_coupling_size_MHz": 3.01, "highest_NQR_line_MHz": 0.502}, "Al1": {"Vzz_1e21_V_per_m2": -1.14, "asymmetry": 0.0, "Vzz_axis": "along c", "isotope": "27Al", "quadrupole_coupling_size_MHz": 4.03, "highest_NQR_line_MHz": 1.21}, "Al2": {"Vzz_1e21_V_per_m2": -0.75, "asymmetry": 0.59, "Vzz_axis": "along c", "isotope": "27Al", "quadrupole_coupling_size_MHz": 2.66, "highest_NQR_line_MHz": 0.753}, "Si": {"Vzz_1e21_V_per_m2": null}}}, "ground_state": {"method": "r²SCAN", "program": "dft", "energy_above_hull_meV_per_atom": 33, "magnetic_order": "none"}, "notes_on_the_results": {"notes": ["In 10²¹ V/m², Vzz comes out as +0.18 (asymmetry 0.00) at Si. That isn't given as a value, since it changes much with the k-points.", "At Al1, a coarser mesh of k-points changes the gradient by 5%.", "At Al2, a coarser mesh of k-points changes the gradient by 6%.", "By Löwdin's projections, Al1's p orbital along the axis of Vzz holds 0.82 electrons, and the two across it 0.76 each on average; Al2's p orbital along the axis of Vzz holds 0.77 electrons, and the two across it 0.72 each on average. These counts move charge from anions to cations, so they compare only between sites with like neighbours, and to about 0.03 electron. In our tests an imbalance of under 0.2 electron followed the gradient poorly.", "At Sr1, Sr2 and Sr3, a coarser mesh of k-points may change the gradient by up to a quarter, or by 0.04 × 10²¹ V/m² where it is small."]}, "run_times": {"this_property": ["r²SCAN single point with electric field gradients (11 atoms, 726 k-points): 8 s on 16 vCPUs (AMD EPYC).", "r²SCAN single point with electric field gradients (11 atoms, 405 k-points): 13 s on 4 vCPUs (AMD EPYC).", "r²SCAN single point (11 atoms, 405 k-points): 23 s on 4 vCPUs (AMD EPYC).", "Together these used 4.5 vCPU-minutes."]}}